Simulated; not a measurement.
{"formula": "Se", "space_group": "P3_121", "property": "Pockels effect", "method": {"name": "r²SCAN perturbation theory for χ⁽²⁾, the Raman tensors and the Born charges, and r²SCAN+rVV10 finite displacements for the vibrations at Γ, in a clamped cell at 0 K and at low optical frequency", "program": "The DFT code, with our own scripts for combining those by Veithen, Gonze and Ghosez's formula", "known_error": "In our tests on three crystals whose gaps in r²SCAN are under 1.5 eV, CdSe's r was 0.9 times the measured one, GaAs's 1.4 times, and CuCl's had the wrong sign."}, "notes": ["r is in Voigt's notation, with x along a and z along c. Symmetry gives the entries that aren't listed, and all change sign in the inverted crystal.", "Each largest value is over all polarisations of the light and directions of the field. The field's sense, which isn't given, is the one that makes r positive, and its parts' signs follow that.", "A field E changes the refractive index n by −n³rE/2."], "caution": "Some of these results are doubtful; see the notes after them.", "values": {"largest_r_pm_per_V": 11.3, "largest_n3r_pm_per_V": 301, "largest_n3r_over_the_permittivity_along_the_field_pm_per_V": 30.3, "of_the_largest_r": {"light_polarised": "along a", "field": "along a", "electrons_part_pm_per_V": 9.38, "ions_part_pm_per_V": 1.88, "clamped_permittivity_along_the_field": 9.92, "vibrations_that_give_most": [{"frequency_cm-1": 144, "part_pm_per_V": 1.82, "kinetic_energy": "100% on Se"}]}, "r_pm_per_V": {"r11": -11.3, "r41": 0.02}, "electrons_parts_pm_per_V": {"r11": -9.38, "r41": 0.0}, "ions_parts_pm_per_V": {"r11": -1.88, "r41": 0.02}, "refractive_indices_for_light_polarised": {"across c": 2.99, "along c": 3.765}}, "measured": ["Measured: refractive index 2.79 (trigonal, single crystal, at 1060 nm, in the basal plane, 296 K).", "Measured: refractive index 3.61 (single crystal, at 1060 nm, along c, 293 K).", "Measured: refractive index 2.78 (trigonal, at 10000 nm, in the basal plane, constant over 9-23 um).", "Measured: refractive index 3.46 (trigonal, single crystal, at 3390 nm, along c, 296 K).", "Measured: refractive index 2.78 (trigonal, in the basal plane, 300 K, from 9 to 23 um).", "Measured: refractive index 3.46 (single crystal, at 3390 nm, along c)."], "structure": {"cell": {"a": 4.299, "c": 5.036}, "sites": [["Se", "3a", 0.2282, 0, "1/3"]], "relaxed_in": "r²SCAN+rVV10", "starting_structure": "a measured one from the Crystallography Open Database"}, "ground_state": {"method": "r²SCAN+rVV10", "program": "dft", "energy_above_hull_meV_per_atom": 0, "magnetic_order": "none"}, "notes_on_the_results": {"notes": ["The electrons' response keeps r²SCAN's own gap, which is about 1.5 eV on its k-mesh, though a mesh can miss the band edges. The cell is clamped, as above its acoustic resonances, so the part that a piezoelectric strain adds is left out.", "The product n³r is largest for about the same light and field as r.", "The ratio of n³r to the clamped permittivity along the field is largest for about the same light and field as r.", "The k-points, the basis and the real-space grids leave an error of up to about 8% of the largest entry of χ⁽²⁾ or of the Raman tensors. That is the program's own bound, whose part from the k-points was 2 to 25 times the true error in our tests.", "The remaining notes are on the crystal's structure and ground state.", "At its size, the gap in r²SCAN+rVV10 is typically 20 to 40% too narrow, by our tests, and can be under half the real one."]}, "run_times": {"this_property": ["r²SCAN DFPT Raman tensors and χ⁽²⁾ with their ground state (3 atoms, 180 k-points, 800-point k-mesh for the field's response in a reduced basis): 6.2 min on 16 vCPUs (Intel Xeon).", "r²SCAN+rVV10 finite-difference Γ-point phonons with their ground state (3 atoms, 288 k-points): 37 s on 16 vCPUs (Intel Xeon).", "r²SCAN DFPT permittivity and Born charges with their ground state (3 atoms, 288 k-points, 1,120-point k-mesh for the field's response in a reduced basis): 3.6 min on 4 vCPUs (Intel Xeon).", "Together these used 2.1 vCPU-hours."]}}